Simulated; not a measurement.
{"series": "The ions of TiCpHₙ, in the gas", "what_changes": "the number of H ligands, n", "about": "These values are gathered from the members' own records, and the series may have further members that aren't given here. A pair of members is compared in the methods that have both. The methods disagree on it if two put it in opposite orders, each by more than any stated margin, and it's otherwise too close to tell if one is within that margin. Signs are counted likewise. A percentage is null where the mean size is within the margin. Agreement between methods doesn't show that they're right.", "quantities": [{"quantity": "the vertical ionisation energy, in eV", "methods_and_checks": ["Single points in PySCF, in a triple-zeta basis with diffuse functions (quadruple zeta for CCSD(T)), on ωB97X-D3(BJ) structures, with a shared spin–orbit shift and, unless the value is vertical, zero-point energy. A member may never have been made. The check that follows covers only the members that are marked as within it. On 24 measured vertical ionisation energies of transition metals' compounds (d⁰ and d¹⁰ halides and oxides, metallocenes and two carbonyls), ωB97M-V is off by a mean of 0.22 eV (2.3%), which passes the limit of 5% that was set beforehand, as do its trends."], "members": [{"member": "TiCp", "note": "The doublet of TiCp lies too close to its quartet to be sure of its spin.", "ωB97M-V": 5.48, "PBE0-D3(BJ)": 5.58, "r²SCAN-D4": 5.6, "B2GP-PLYP-D3(BJ)": 5.58, "CCSD(T)": 5.68}, {"member": "TiCpH", "ωB97M-V": 6.68, "PBE0-D3(BJ)": 6.63, "r²SCAN-D4": 6.59, "B2GP-PLYP-D3(BJ)": 6.63, "CCSD(T)": 6.7}, {"member": "TiCpH2", "ωB97M-V": 7.57, "PBE0-D3(BJ)": 7.47, "r²SCAN-D4": 7.33, "B2GP-PLYP-D3(BJ)": 7.36, "CCSD(T)": 7.43}, {"member": "TiCpH3", "ωB97M-V": 9.72, "PBE0-D3(BJ)": 9.61, "r²SCAN-D4": 9.53, "B2GP-PLYP-D3(BJ)": 9.82, "CCSD(T)": 9.83}], "agreement": {"margin": 0.05, "all methods": {"on_each_member's_sign": {"agree": 4, "disagree": 0}, "on_each_pair's_order": {"agree": 6, "disagree": 0}}, "PBE0-D3(BJ) against ωB97M-V": {"on_each_member's_sign": {"agree": 4, "disagree": 0}, "on_each_pair's_order": {"agree": 6, "disagree": 0}, "mean_difference": -0.04, "mean_absolute_difference_as_percent_of_the_mean_size": 1.2, "mean_absolute_difference_in_changes_between_members_as_percent_of_their_mean_size": 5.0}, "r²SCAN-D4 against ωB97M-V": {"on_each_member's_sign": {"agree": 4, "disagree": 0}, "on_each_pair's_order": {"agree": 6, "disagree": 0}, "mean_difference": -0.1, "mean_absolute_difference_as_percent_of_the_mean_size": 2.2, "mean_absolute_difference_in_changes_between_members_as_percent_of_their_mean_size": 8.7}, "B2GP-PLYP-D3(BJ) against ωB97M-V": {"on_each_member's_sign": {"agree": 4, "disagree": 0}, "on_each_pair's_order": {"agree": 6, "disagree": 0}, "mean_difference": -0.015, "mean_absolute_difference_as_percent_of_the_mean_size": 1.6, "mean_absolute_difference_in_changes_between_members_as_percent_of_their_mean_size": 7.9}, "CCSD(T) against ωB97M-V": {"on_each_member's_sign": {"agree": 4, "disagree": 0}, "on_each_pair's_order": {"agree": 6, "disagree": 0}, "mean_difference": 0.0475, "mean_absolute_difference_as_percent_of_the_mean_size": 1.6, "mean_absolute_difference_in_changes_between_members_as_percent_of_their_mean_size": 8.2}}}, {"quantity": "the adiabatic ionisation energy, in eV", "methods_and_checks": ["Single points in PySCF, in a triple-zeta basis with diffuse functions (quadruple zeta for CCSD(T)), on ωB97X-D3(BJ) structures, with a shared spin–orbit shift and, unless the value is vertical, zero-point energy. A member may never have been made. Each ion has the lowest form that any start reached. Other isomers weren't searched for, and may lie lower. The check that follows covers only the members that are marked as within it. On 23 measured adiabatic ionisation energies of transition metals' compounds (small oxides, carbonyls, Cp compounds and three monofluorides), ωB97M-V is off by a mean of 0.22 eV (2.9%), which passes the limit of 5% that was set beforehand, as do its trends."], "members": [{"member": "TiCp", "note": "The doublet of TiCp lies too close to its quartet to be sure of its spin.", "ωB97M-V": 5.41, "PBE0-D3(BJ)": 5.5, "r²SCAN-D4": 5.53, "B2GP-PLYP-D3(BJ)": 5.52, "CCSD(T)": 5.58}, {"member": "TiCpH", "ωB97M-V": 6.61, "PBE0-D3(BJ)": 6.57, "r²SCAN-D4": 6.54, "B2GP-PLYP-D3(BJ)": 6.59, "CCSD(T)": 6.63}, {"member": "TiCpH2", "note": "TiCpH2⁺ has 1 new H–H contact at a bonding distance (0.78 Å). So this value isn't comparable with an intact ion's.", "ωB97M-V": 6.36, "PBE0-D3(BJ)": 6.25, "r²SCAN-D4": 6.32, "B2GP-PLYP-D3(BJ)": 6.34, "CCSD(T)": 6.51}, {"member": "TiCpH3", "note": "TiCpH3⁺ has 1 new H–H contact at a bonding distance (0.79 Å). So this value isn't comparable with an intact ion's.", "ωB97M-V": 6.69, "PBE0-D3(BJ)": 6.57, "r²SCAN-D4": 6.74, "B2GP-PLYP-D3(BJ)": 6.78, "CCSD(T)": 6.86}], "agreement": {"margin": 0.05, "all methods": {"on_each_member's_sign": {"agree": 4, "disagree": 0}, "on_each_pair's_order": {"agree": 5, "disagree": 0, "too_close_to_tell": 1}}, "PBE0-D3(BJ) against ωB97M-V": {"on_each_member's_sign": {"agree": 4, "disagree": 0}, "on_each_pair's_order": {"agree": 5, "disagree": 0, "too_close_to_tell": 1}, "mean_difference": -0.045, "mean_absolute_difference_as_percent_of_the_mean_size": 1.4, "mean_absolute_difference_in_changes_between_members_as_percent_of_their_mean_size": 17.1}, "r²SCAN-D4 against ωB97M-V": {"on_each_member's_sign": {"agree": 4, "disagree": 0}, "on_each_pair's_order": {"agree": 6, "disagree": 0}, "mean_difference": 0.015, "mean_absolute_difference_as_percent_of_the_mean_size": 1.1, "mean_absolute_difference_in_changes_between_members_as_percent_of_their_mean_size": 16.1}, "B2GP-PLYP-D3(BJ) against ωB97M-V": {"on_each_member's_sign": {"agree": 4, "disagree": 0}, "on_each_pair's_order": {"agree": 6, "disagree": 0}, "mean_difference": 0.04, "mean_absolute_difference_as_percent_of_the_mean_size": 1.0, "mean_absolute_difference_in_changes_between_members_as_percent_of_their_mean_size": 12.2}, "CCSD(T) against ωB97M-V": {"on_each_member's_sign": {"agree": 4, "disagree": 0}, "on_each_pair's_order": {"agree": 6, "disagree": 0}, "mean_difference": 0.127, "mean_absolute_difference_as_percent_of_the_mean_size": 2.0, "mean_absolute_difference_in_changes_between_members_as_percent_of_their_mean_size": 11.5}}}, {"quantity": "the adiabatic electron affinity, in eV", "methods_and_checks": ["Single points in PySCF, in a triple-zeta basis with diffuse functions (quadruple zeta for CCSD(T)), on ωB97X-D3(BJ) structures, with a shared spin–orbit shift and, unless the value is vertical, zero-point energy. A member may never have been made. Each ion has the lowest form that any start reached. Other isomers weren't searched for, and may lie lower. The check that follows covers only the members that are marked as within it. On 36 measured adiabatic electron affinities of transition metals' compounds (mostly oxides and carbonyls, with only two halides), ωB97M-V is off by a mean of 0.20 eV (9.8%), which passes the limit of 12% that was set beforehand, as do its trends."], "members": [{"member": "TiCp", "note": "The methods disagree on the spin of TiCp⁻: the quintet is lower in PBE0-D3(BJ) and r²SCAN-D4, by up to 0.15 eV. The relaxed TiCp⁻ is taken as the triplet in every method. The doublet of TiCp lies too close to its quartet to be sure of its spin. Its own record has more doubts.", "ωB97M-V": 0.54, "PBE0-D3(BJ)": 0.33, "r²SCAN-D4": 0.38, "B2GP-PLYP-D3(BJ)": 0.44, "CCSD(T)": 0.59}, {"member": "TiCpH", "note": "TiCpH⁻ holds its electron so weakly that more diffuse functions might bind it markedly more. The doublet of TiCpH⁻ lies too close to its quartet to be sure of its spin.", "ωB97M-V": 0.18, "PBE0-D3(BJ)": 0.36, "r²SCAN-D4": 0.5, "B2GP-PLYP-D3(BJ)": 0.21, "CCSD(T)": 0.24}, {"member": "TiCpH2", "ωB97M-V": 0.98, "PBE0-D3(BJ)": 0.95, "r²SCAN-D4": 0.98, "B2GP-PLYP-D3(BJ)": 0.81, "CCSD(T)": 0.84}, {"member": "TiCpH3", "ωB97M-V": 1.26, "PBE0-D3(BJ)": 1.17, "r²SCAN-D4": 1.09, "B2GP-PLYP-D3(BJ)": 0.99, "CCSD(T)": 1.08}], "agreement": {"margin": 0.05, "all methods": {"on_each_member's_sign": {"agree": 4, "disagree": 0}, "on_each_pair's_order": {"agree": 5, "disagree": 1}}, "PBE0-D3(BJ) against ωB97M-V": {"on_each_member's_sign": {"agree": 4, "disagree": 0}, "on_each_pair's_order": {"agree": 5, "disagree": 0, "too_close_to_tell": 1}, "mean_difference": -0.0375, "mean_absolute_difference_as_percent_of_the_mean_size": 17.2, "mean_absolute_difference_in_changes_between_members_as_percent_of_their_mean_size": 33.4}, "r²SCAN-D4 against ωB97M-V": {"on_each_member's_sign": {"agree": 4, "disagree": 0}, "on_each_pair's_order": {"agree": 5, "disagree": 1}, "mean_difference": -0.0025, "mean_absolute_difference_as_percent_of_the_mean_size": 22.0, "mean_absolute_difference_in_changes_between_members_as_percent_of_their_mean_size": 44.3}, "B2GP-PLYP-D3(BJ) against ωB97M-V": {"on_each_member's_sign": {"agree": 4, "disagree": 0}, "on_each_pair's_order": {"agree": 6, "disagree": 0}, "mean_difference": -0.128, "mean_absolute_difference_as_percent_of_the_mean_size": 19.3, "mean_absolute_difference_in_changes_between_members_as_percent_of_their_mean_size": 26.4}, "CCSD(T) against ωB97M-V": {"on_each_member's_sign": {"agree": 4, "disagree": 0}, "on_each_pair's_order": {"agree": 6, "disagree": 0}, "mean_difference": -0.0525, "mean_absolute_difference_as_percent_of_the_mean_size": 14.5, "mean_absolute_difference_in_changes_between_members_as_percent_of_their_mean_size": 24.7}}}, {"quantity": "the peak of the total cross section for ionisation by electrons, in Å²", "methods_and_checks": ["The binary-encounter-Bethe (BEB) model, on PySCF's Hartree–Fock orbitals with its threshold moved to DFT's ionisation energy, or on G₀W₀'s levels from ωB97X-D3(BJ). Both have core potentials beyond Ne. On 1 measured peak cross section of a transition metal's compound, BEB on Hartree–Fock's levels is off by 0.30 Å² (2.0%), but that is too few to judge."], "members": [{"member": "TiCp", "note": "The doublet of TiCp lies too close to its quartet to be sure of its spin.", "BEB on Hartree–Fock's levels": 15.2, "BEB on G₀W₀'s levels": 16.9}, {"member": "TiCpH", "BEB on Hartree–Fock's levels": 14.9, "BEB on G₀W₀'s levels": 16.6}, {"member": "TiCpH2", "BEB on Hartree–Fock's levels": 15.1, "BEB on G₀W₀'s levels": 16.7}, {"member": "TiCpH3", "BEB on Hartree–Fock's levels": 15.1, "BEB on G₀W₀'s levels": 16.9}], "agreement": {"BEB on G₀W₀'s levels against BEB on Hartree–Fock's levels": {"on_each_member's_sign": {"agree": 4, "disagree": 0}, "on_each_pair's_order": {"agree": 4, "disagree": 0, "too_close_to_tell": 2}, "mean_difference": 1.7, "mean_absolute_difference_as_percent_of_the_mean_size": 11.3, "mean_absolute_difference_in_changes_between_members_as_percent_of_their_mean_size": 66.7}}}, {"quantity": "the mean static electronic polarisability, in Å³", "methods_and_checks": ["ωB97M-V without its VV10 term, in PySCF, with all electrons in x2c-TZVPPall and diffuse functions. The polarisability is the electronic part alone, from the dipole in small static fields. The check that follows covers only the members that are marked as within it. On 16 measured polarisabilities (of hydrides, halides, three metallocenes and OsO4), ωB97M-V is off by a mean of 0.31 Å³ (3.6%), which passes the limit of 6% that was set beforehand, as do its trends."], "members": [{"member": "TiCp", "note": "It has no value, since the dipole didn't change linearly with the field. The doublet of TiCp lies too close to its quartet to be sure of its spin."}, {"member": "TiCpH", "ωB97M-V": 14.3}, {"member": "TiCpH2", "ωB97M-V": 13.7}, {"member": "TiCpH3", "ωB97M-V": 13.9}]}]}